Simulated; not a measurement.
{"formula": "YMn6As4", "space_group": "P-6m2", "property": "a calculation that gave no result", "of": {"calculation": "magnetocrystalline anisotropy", "settings": {"functional": "r2SCAN", "self-consistent": false}}, "method": {"name": "magnetocrystalline anisotropy, for the crystal as relaxed in r²SCAN", "program": "dft"}, "notes": ["The remaining notes are on the crystal's structure and ground state.", "r²SCAN can give a metal moments that are too large, or that the real one lacks, and can choose the wrong order.", "r²SCAN's large moments on Mn made several metals' volumes over 5% too large in our tests."], "caution": "The crystal's structure or ground state is in some doubt; see the notes after the results.", "structure": {"cell": {"a": 7.491, "c": 3.803}, "sites": [["Y", "1a", 0, 0, 0], ["Mn", "3j", 0.537, 0.463, 0], ["Mn", "3k", 0.2045, 0.7955, 0.5], ["As", "1c", "1/3", "2/3", 0], ["As", "3k", 0.8233, 0.1767, 0.5]], "relaxed_in": "r²SCAN", "starting_structure": "a calculated one from the Alexandria database"}, "ground_state": {"method": "r²SCAN", "program": "dft", "energy_above_hull_meV_per_atom": 59, "magnetic_order": "ferrimagnetic"}, "notes_on_the_results": {"notes": ["The anisotropy is not settled, since the spins' response to spin–orbit coupling comes out unstable. An unstable response may be the method's fault, or the calculated collinear order may be no minimum.", "The remaining notes are on the crystal's structure and ground state.", "A non-collinear magnetic order, of which none was calculated, is likely to be lower.", "In its magnetic order, a distortion shifts atoms by up to 0.06 Å, which is averaged out in the structure that is given."]}, "run_times": {"this_calculation": ["r²SCAN single point with force-theorem magnetic anisotropy, stopped by an error, 3 runs (11 atoms, 250 k-points, spin-polarised): 57 s to 4.4 min each on 16 vCPUs, summing to 7.3 min."]}}